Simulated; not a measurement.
{"fragment": "cyclo[CCHCHCHCHCH]", "formula": "C6H5", "face": "W(110)", "about": "Part of a network of reactions for the thermal atomic layer deposition of W on itself. The slab was cut from the crystal at rev-vdW-DF2's lattice (a = 3.172 Å), and is 6.7 Å thick, with its lowest 50% of atoms held. In rev-vdW-DF2's tests of this slab with Cl, CO and an adatom, a finer k-mesh than the energies' moved an energy of adsorption by up to 0.04 eV (2.1%), a wider cell (where the site was the same) by 0.010 eV (0.5%), and more held layers by 0.02 eV (0.8%), where the percentages are of those energies' mean size.", "method": "Plane-wave PAW DFT. rev-vdW-DF2 made the structures and vibrations, from starts that learned potentials proposed, and r²SCAN+rVV10, optB88-vdW and RPBE are single points on those structures. optB88-vdW is close kin to rev-vdW-DF2, so their agreement shows little, and RPBE has no dispersion, so it binds large fragments too weakly. A star marks what is adsorbed. Each fragment is alone in its cell on a clean face, where a film that grows is crowded and rough. Energies are electronic, with no zero-point energy unless they say so. The slab is W64, with its lowest 32 atoms held, in a cell of 1.14 nm² by 22.5 Å, with a dipole correction. Its k-mesh is 3×3 for structures and 3×3 for energies, which are extrapolated from a Gaussian smearing of 0.2 eV. Each energy had a search for lower electronic states. rev-vdW-DF2's also tested for a magnet, and the other methods have spin only where it found one. Free molecules and solids were relaxed in rev-vdW-DF2 too, in cells and meshes of their own, and each method has one cutoff for them and the slab. Atoms count as bonded within 1.22 times the sum of their covalent radii plus 0.1 Å, and hollows of different stacking aren't told apart. Wavenumbers are with the slab held still, so by the reduced mass the stretch of a bond to one of its atoms is too low, by up to about half where that atom is much the lighter.", "search": "The learned potential PET-MAD relaxed 112 starts, which were made by docking it at random sites. It then tried 96 changes to the lowest. Another learned potential relaxed 144 more starts. DFT relaxed 5 of the proposed structures.", "known_errors": ["Against 9 binding energies of H, O and small molecules on Ru, Rh and Ir, derived from measurements, the mean absolute error was 0.33 eV (29% of the mean size) in rev-vdW-DF2, 0.49 (43%) in r²SCAN+rVV10, 0.33 (29%) in optB88-vdW and 0.29 (25%) in RPBE. In rev-vdW-DF2, all of them were too strong. RPBE's error is mostly that of NH₃ and two alkanes, which it binds too weakly or not at all. In rev-vdW-DF2, 7 differences between them of over 0.2 eV (0.61 on average) were 25% off, and 100% had the right sign. So rev-vdW-DF2 missed our pass mark (0.2 eV and 25%, with differences under 50% off and 85% right in sign). Trends between faces are barely tested. No measured case had a halogen, a precursor or a large ligand, or was on Mo or a compound.", "A random 75 early fragments were searched again, about three times as hard and from another seed. In rev-vdW-DF2 that found a state over 0.1 eV lower (3% of a mean formation energy) in 6 of them, by at most 0.8 eV. The larger ones among them had had about 50 to 65 starts on PET-MAD, where later ones have 112."], "first_starts_that_became_something_else_on_PET-MAD": {"cyclo[CCCHCHCHCH]* + H*": 3, "cyclo[CCHCCHCHCH]* + H*": 2, "cyclo[CCHCHCCHCH]* + H*": 1}, "formation_energy_eV": {"reaction": "6 CH4(g) → cyclo[CCHCHCHCHCH]* + 9.5 H2(g)", "rev-vdW-DF2": 4.52, "r²SCAN+rVV10": 5.12, "optB88-vdW": 4.64, "RPBE": 6.62, "range": "2.10 eV, 40% of their mean size (0.60 eV without RPBE)", "signs": "agree"}, "in_rev-vdW-DF2": {"bonded": "C to 3 W; C to 1 W (×5)", "bonds_to_the_slab_Å": {"C1–W(s)": [2.12, 2.53, 2.53], "C2–W(s)": [2.21], "C4–W(s)": [2.58], "C6–W(s)": [2.25], "C8–W(s)": [2.58], "C10–W(s)": [2.21]}, "own_bonds_Å": {"C1–C2": 1.48, "C2–C4": 1.43, "C4–C6": 1.45, "C6–C8": 1.45, "C1–C10": 1.48, "C8–C10": 1.43}, "bader_charge_e": -1.16, "bader_charges_e": {"C1": -0.5, "C2": -0.21, "C4": -0.14, "C6": -0.21, "C8": -0.14, "C10": -0.21}, "work_function_eV": {"clean": 5.02, "with_it": 4.43}, "d_band_centre_of_the_bonded_atoms_when_clean_eV": 0.0, "largest_move_of_a_slab_atom_Å": 0.15, "wavenumbers_cm-1": "99 152 175 216 243 360 450 511 555 559 615 664 697 712 838 846 889 927 952 957 1078 1085 1132 1250 1285 1328 1351 1394 3022 3025 3057 3058 3060", "poses_and_their_eV_above_it_on_the_structures_mesh": [["C to 3 W; C to 1 W (×5)", 0.0], ["C to 3 W; C to 1 W (×4); C to 2 W", 0.06], ["C to 3 W; C to 2 W (×2); C to 1 W (×3)", 0.15], ["C to 3 W; C to 1 W (×4); C to 2 W", 0.22], ["C to 2 W (×4); C to 1 W (×2)", 0.35]], "structure_Å": "C1 0.00 0.00 1.73; C2 -0.18 -1.39 2.20; H3 -1.13 -1.71 2.64; C4 0.98 -2.21 2.35; H5 0.88 -3.23 2.73; C6 2.31 -1.63 2.36; H7 3.11 -2.19 2.84; C8 2.41 -0.18 2.35; H9 3.34 0.26 2.74; C10 1.25 0.64 2.20; H11 1.23 1.64 2.64; W(s) -0.12 -1.87 0.04; W(s) -1.12 0.79 0.11; W(s) 1.72 0.74 0.04; W(s) 2.65 -1.87 0.14"}, "run_times": ["a search for a fragment's poses with the learned potential PET-MAD (75 atoms): 342 s on 16 vCPUs (Intel Xeon).", "relaxations with a learned potential, and not DFT (75 atoms): 17 s on one shared H100.", "rev-vdW-DF2 relaxation of a slab, 6 runs (64 to 75 atoms): 78 to 250 s each on 16 vCPUs (AMD EPYC, Intel Xeon).", "rev-vdW-DF2 single point on a slab, with a search for lower electronic states, 4 runs (64 to 75 atoms): 35 to 604 s each on 16 vCPUs (AMD EPYC, Intel Xeon).", "r²SCAN+rVV10 single point on a slab, with a search for lower electronic states, 2 runs (64 to 75 atoms): 196 to 509 s each on 16 vCPUs (Intel Xeon).", "optB88-vdW single point on a slab, with a search for lower electronic states, 2 runs (64 to 75 atoms): 75 to 83 s each on 16 vCPUs (AMD EPYC).", "RPBE single point on a slab, with a search for lower electronic states, 2 runs (64 to 75 atoms): 36 to 104 s each on 16 vCPUs (AMD EPYC, Intel Xeon).", "rev-vdW-DF2 force constants of an adsorbate by finite differences in the DFT code, 2 runs (75 atoms): 828 to 1,281 s each on 16 vCPUs (AMD EPYC)."]}